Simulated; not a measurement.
{"formula": "MgRuIr2Ga4", "space_group": "R-3m", "property": "Mössbauer parameters", "of": {"nucleus": "193Ir"}, "method": {"name": "r²SCAN", "program": "dft", "known_error": "These runs use's own PAW data, which differ from the ground state's."}, "notes": ["Spin–orbit coupling is left out, which can move the gradients at and beside Ir. In our tests it moved some heavy elements' by next to nothing, and Bi's in Bi₂Se₃ by over half."], "values": {"sites": {"Ir": {"isomer_shift_mm_per_s": -0.28, "quadrupole_splitting_mm_per_s": -0.27, "Vzz_1e21_V_per_m2": -1.74, "asymmetry": 0, "Vzz_axis": "along c (towards a neighbouring Ga)"}}}, "structure": {"cell": {"a": 4.296, "c": 21.36}, "sites": [["Mg", "3a", 0, 0, 0], ["Ru", "3b", 0, 0, 0.5], ["Ir", "6c", 0, 0, 0.2536], ["Ga", "6c", 0, 0, 0.1305], ["Ga", "6c", 0, 0, 0.3795]], "relaxed_in": "r²SCAN", "starting_structure": "a calculated one from the Alexandria database"}, "ground_state": {"method": "r²SCAN", "program": "dft", "energy_above_hull_meV_per_atom": 105, "magnetic_order": "none"}, "notes_on_the_results": {"notes": ["The parameters are for atoms at rest. Velocities are for the γ ray of 73 keV. The splitting has the sign of eQVzz, for the ground level's tabulated quadrupole moment Q of +751 mb (Stone, IAEA, INDC(NDS)-0833, 2021).", "At Ir, a coarser mesh of k-points changes the quadrupole splitting by 0.06 mm/s.", "By Löwdin's projections in the DFT code, Ir's d orbitals hold 8.21 electrons, and dxy + dx²−y² − (dxz + dyz)/2 − dz² is −0.01, with z along the axis of Vzz. These counts move charge from anions to cations, so they compare only between sites with like neighbours, and to about 0.03 electron. A positive imbalance makes Vzz more positive, but uneven p orbitals, which aren't counted, often outweigh it.", "The isomer shift is against Ir metal, from the density at the nucleus by a straight line that is fitted to the measured shifts of 7 sites. So few sites make the known error itself unsure, and five of them are complex ions, which we calculated in salts of our own choice."]}, "run_times": {"this_property": ["r²SCAN single point with electric field gradients (8 atoms, 4,000 k-points): 46 s on 4 vCPUs (Intel Xeon).", "r²SCAN single point with electric field gradients on a coarser k-mesh as a check (8 atoms, 1,728 k-points): 29 s on 4 vCPUs (Intel Xeon).", "r²SCAN single point (8 atoms, 864 k-points): 29 s on 4 vCPUs (Intel Xeon).", "Together these used 6.9 vCPU-minutes."]}}